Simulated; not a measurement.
{"formula": "CuRhO2", "space_group": "R-3m", "property": "relaxed structure and formation energy", "method": {"name": "r²SCAN", "program": "dft", "known_error": "On oxides and halides in our tests, it missed measured formation enthalpies by 0.07 eV per atom and volumes by 1% on average. Its competing phases and elements may have used any of our builds. Put on one zero, their energies agreed within 0.13 meV per atom in nine of ten, but about one magnetic run in fifty ended in another state."}, "notes": ["A learned potential took the relaxation's first steps, and DFT finished it. No distortion of lower symmetry was looked for, except any that an order of spins or orbitals brings, so the crystal may be unstable against one.", "The hull is built from a list of measured and predicted phases of these elements, in the same method. Most of those were relaxed by a learned potential and then loosely by DFT, which in a few left the potential's cell as it was.", "In our tests the cohesive energies of 22 transition metals missed by 0.4 eV per atom on average, and a compound carries its elements' errors in proportion.", "The formation energy is relative to fcc Cu, fcc Rh and O₂ molecules.", "Our list of phases has no other structure of this formula, so none was compared.", "r²SCAN binds monovalent Cu in oxides too weakly against divalent Cu and the metal, by about 0.1 eV for each Cu atom in our test against measurement. So it makes Cu₂O unstable against CuO and Cu, though the real one is stable.", "r²SCAN puts Cu's and Ag's filled d levels too high, so such a compound's gap is typically 0.8 to 1.5 eV too narrow, and can close."], "structure": {"cell": {"a": 3.085, "c": 17.024}, "sites": [["Cu", "3a", 0, 0, 0], ["Rh", "3b", 0, 0, 0.5], ["O", "6c", 0, 0, 0.1072]], "relaxed_in": "r²SCAN", "before_relaxation": {"source": "a measured one from the Crystallography Open Database", "space_group": "R-3m", "cell": {"a": 3.075, "c": 17.165}, "sites": [["Cu", "3a", 0, 0, 0], ["Rh", "3b", 0, 0, 0.5], ["O", "6c", 0, 0, 0.111]]}}, "values": {"formation_energy_eV_per_atom": -0.801, "energy_above_hull_meV_per_atom": 0, "cohesive_energy_eV_per_atom": 4.56, "band_gap_eV": 0.99, "gap_is_direct": false, "least_direct_gap_eV": 1.47, "density_g_per_cm3": 7.04, "volume_Å3_per_atom": 11.7, "magnetic_order": "none", "dimensions_of_bonding": 3, "is_polar": false, "nearest_neighbours_Å": {"Cu–O": 1.83, "Rh–O": 2.05}, "neighbours": {"Cu": "2 O at 1.83 Å (180° apart)", "Rh": "6 O at 2.05 Å [RhO₆ octahedron, angles 82 to 98°]", "O": "1 Cu at 1.83 Å and 3 Rh at 2.05 Å"}, "shortest_distances_of_other_pairs_Å": {"Cu–Cu": 3.09, "Rh–Rh": 3.09, "Cu–Rh": 3.35}, "lowest_mixture_of_other_formulas": [{"formula": "CuRh2O4", "space_group": "Pnma", "share_of_atoms": 0.583, "formation_energy_eV_per_atom": -0.871, "structure_is_by_analogy": true}, {"formula": "CuO", "space_group": "C2/c", "share_of_atoms": 0.333, "formation_energy_eV_per_atom": -0.771, "structure_is_from": "the Materials Project"}, {"formula": "Rh", "share_of_atoms": 0.083}], "energy_above_that_mixture_meV_per_atom": -36}, "measured": ["Measured at an unlisted temperature: a = 3.075 Å and c = 17.165 Å (Bertaut and Dulac, Journal of Physics and Chemistry of Solids, 1961; COD 1008162). The relaxed volume is 0.2% smaller. In the measured cell, the relaxed fractional coordinates put every atom within 0.07 Å of its measured place. One Cu atom's 2 nearest O in the measured crystal lie at a mean of 1.91 Å, and in the relaxed one the same atoms lie at a mean of 1.82 Å. Either the calculation or the measurement may be at fault, since published coordinates are often much less sure than the cell.", "The measured optical gap is about 1.9 eV, at an unstated temperature, by diffuse reflectance, on a powder, taken here to be of the form with space group R-3m (Gu et al., 2014).", "Measured: volume 11.71 Å³/atom (diffraction)."], "notes_on_the_results": {"notes": ["Through its 6 O, Rh shares edges with 6 Rh. That count leaves out Cu.", "The relaxed crystal is itself among the listed phases, one from the Materials Project, and the Materials Project or the COD lists a sample in its space group.", "No lower state came from starting with parallel or opposed spins.", "The band gap is indirect, from a point near k = (0.27, 0.37, 1) to a point near k = (0, 0.32, 0.95). The least direct gap lies at a point near k = (0, 0.31, 0.94). Here k is in the reciprocal axes of the conventional cell."]}, "run_times": {"relaxation_and_ground_state": ["r²SCAN single point, 5 runs: from 4 s (4 atoms, 196 k-points, light settings) to 7 s (8 atoms, 100 k-points, spin-polarised, light settings) on 4 vCPUs (AMD EPYC), summing to 28 s.", "r²SCAN relaxation (4 atoms, 256 k-points, 5 steps): 7 s on 4 vCPUs (AMD EPYC).", "r²SCAN single point with band energies, 3 runs (4 atoms, 256 k-points): from 4 s (bands at 24 k-points) to 7 s (bands at 152 k-points) on 4 vCPUs (AMD EPYC), summing to 17 s.", "Together these used 3.5 vCPU-minutes."]}}